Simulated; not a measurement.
{"formula": "Zn0.625Cu0.375WO4", "space_group": "P2/c", "property": "random alloy", "of": {"alloy": "Zn1-xCuxWO4", "x": 0.375}, "method": {"name": "r²SCAN on a special quasirandom cell of 96 atoms, at 0 K and without the entropy of mixing; the gap is HSE06's without spin–orbit coupling, from that cell's highest filled level to its lowest empty one", "program": "The DFT code, and icet 4.0 for the arrangement", "known_error": "In our tests on nine magnetic oxides of copper, HSE06's gap was always wider than the measured one, by 1.4 eV on average."}, "notes": ["The gap is that of one small arrangement, whose outermost levels may lie on a few atoms, so it can differ in a larger cell.", "In our tests two codes' mixing energies differed by up to 1.3 meV per atom, which here would be 0.03 eV in the interaction parameter.", "Without a U, r²SCAN's gap in a compound with moments on an open d shell can be several times too narrow, or missing.", "r²SCAN can choose the wrong magnetic order for an end member, or give one to a crystal that really has none.", "The distances are means over each shared site's 6 nearest atoms.", "The formation energy is relative to fcc Cu, hcp Zn, bcc W and O₂ molecules."], "structure": {"cell": {"a": 4.675, "b": 5.779, "c": 4.889, "beta": 91.49}, "sites": [[{"Zn": 0.625, "Cu": 0.375}, "2e", 0, 0.1758, 0.25], ["W", "2f", 0.5, 0.6799, 0.25], ["O", "4g", 0.2429, 0.1283, 0.5903], ["O", "4g", 0.2832, 0.3942, 0.0622]], "relaxed_in": "r²SCAN", "starting_structure": "one between the relaxed ZnWO4 and CuWO4, both begun in the structure of ZnWO4, which is a measured one from the Crystallography Open Database"}, "values": {"band_gap_eV": 3.28, "mixing_energy_meV_per_atom": 5.9, "interaction_parameter_eV_per_shared_site": 0.152, "formation_energy_eV_per_atom": -2.005, "net_spin_moment_μB_per_atom": 0.0, "mean_sizes_of_spin_moments_in_atomic_spheres_μB": {"Cu": 0.7}, "density_g_per_cm3": 7.88, "volume_Å3_per_atom": 10.98, "volume_above_vegards_law_percent": -0.3, "mean_nearest_neighbour_distances_Å": {"Zn–O": 2.12, "Cu–O": 2.09}}, "ground_state": {"method": "r²SCAN", "program": "dft", "energy_above_hull_meV_per_atom": 8}, "notes_on_the_results": {"notes": ["The cell's spins were started in the antiferromagnetic order that was found for CuWO4. No other start was tried, so a lower state may exist, and a real alloy's spins may be disordered. The mixing energy is taken from each end member's own lowest state, which for ZnWO4 has no moments.", "The structure is the supercell's average, in ZnWO4's symmetry, and the atoms lie up to 0.15 Å from its sites. A learned potential took the relaxation's first steps, and DFT finished it."]}, "run_times": {"this_property": ["r²SCAN single point, 10 runs (12 atoms): from 5 s (48 k-points) to 17 s (90 k-points, spin-polarised, light settings) on 4 vCPUs, summing to 2.1 min.", "r²SCAN single point, 20 runs (spin-polarised): from 7 s (24 atoms, 45 k-points, light settings) to 6.9 min (96 atoms, 48 k-points) on 16 vCPUs (AMD EPYC), summing to 12 min.", "r²SCAN relaxation (12 atoms, 72 k-points, 6 steps): 8 s on 4 vCPUs (AMD EPYC 9R45).", "r²SCAN relaxation, 6 runs (spin-polarised): from 16 s (12 atoms, 144 k-points, 8 steps) to 3.9 min (96 atoms, 12 k-points, 5 steps) on 16 vCPUs (AMD EPYC), summing to 7.6 min.", "r²SCAN single point with band energies, 3 runs (12 atoms, 72 k-points): from 8 s (bands at 49 k-points) to 22 s (bands at 139 k-points) on 4 vCPUs (Intel Xeon), summing to 44 s.", "r²SCAN single point with band energies, 5 runs (spin-polarised): from 22 s (24 atoms, 144 k-points, bands at 15 k-points) to 18 min (96 atoms, 48 k-points, bands at 120 k-points) on 16 vCPUs (AMD EPYC), summing to 30 min.", "r²SCAN+SOC single point with band energies (12 atoms, 48 k-points, bands at 14 k-points): 15 s on 4 vCPUs (Intel Xeon Platinum 8488C).", "The learned potential PET-MAD, first guess at the structure, which DFT may not use (12 atoms): 12 s on 4 vCPUs (Intel Xeon).", "The learned potential PET-OMat, relaxations of the shaken end members, with the choice of their supercell (96 atoms): 49 s on 4 vCPUs (AMD EPYC).", "icet and the learned potential PET-OMat, search for a special quasirandom structure, and its relaxation to start DFT from (96 atoms): 62 s on 4 vCPUs (AMD EPYC).", "r²SCAN relaxation, unconverged (96 atoms, 12 k-points, spin-polarised, 6 steps): 5.9 min on 16 vCPUs (AMD EPYC).", "HSE06 single point with band energies (96 atoms, 4 k-points, bands at 2 k-points, spin-polarised): 4.1 min on 32 vCPUs (AMD EPYC).", "Together these used 17 vCPU-hours.", "Of these, the runs added for a random alloy's supercell (methods run: r²SCAN, a learned potential, HSE06) used 17 vCPU-hours.", "A calculation may also rest on runs that weren't added for it.", "Its runs, timed or not, include those on its pure end members."]}}